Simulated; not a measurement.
{"formula": "Sr8Mg2Ag", "space_group": "C2/m", "property": "orbital make-up of the electronic states", "method": {"name": "r²SCAN, with Löwdin's projections of the states", "program": "our DFT code", "known_error": "In our tests on 61 crystals, our DFT code and VASP agreed within 0.05 eV on a centre and 1 point on a share nine times in ten, but another choice of orbitals often changes a share by 10 to 60% of itself, and typically moves a centre by 0.1 eV, or by 0.3 for an early metal's d and 0.7 for a metal's p."}, "notes": ["Our DFT code projects the states on free atoms' orbitals, made orthogonal by Löwdin's method, and our own script averages over energy, so counts and shares are approximate.", "A shell's centre is the mean energy of the middle 80% of its filled states, over all its element's atoms, and its marks are the means around their 10% and 90% points. Its count includes its share of the bonds, so a formally empty shell has one too.", "Energies are from the Fermi level, and states are counted down to −12 eV. A shell may have gaps between its marks, so its centre is a mean and needn't be a level. Weight in a distant band can pull a mark far out, and the centre too.", "Densities of states are of both spins, and are converged to about 5%, except beside narrow peaks and in dips. Those at the Fermi level are averaged over about 0.1 eV, so beside a steep edge they take in its tail.", "The rest of the states lies in shells that aren't named, such as most elements' outer s, or in no orbital, as between the atoms. Most metals' empty p shells aren't projected on, so their neighbours' counts and shares take in part of that weight.", "The empty d shell of Sr is projected on for the shares, and not for the counts.", "The d shell of Sr is wide enough to take in part of the neighbours' states, so its weight at the Fermi level can be too high."], "values": {"filled_shells": {"Ag 4d": {"electrons_per_atom": 9.9, "centre_eV": -4.78, "lower_mark_eV": -4.8, "upper_mark_eV": -4.7}}, "states_at_the_fermi_level_per_eV_per_atom": 1.19, "mean_states_per_eV_per_atom_in_ranges_from_the_fermi_level": {"−1.5 to 0 eV": 0.68, "−0.3 to 0 eV": 1.13, "0 to 0.3 eV": 1.17, "0 to 1.5 eV": 1.08}, "shares_at_the_fermi_level_percent": {"Sr 4d": 74, "the rest": 26}, "states_at_the_fermi_level_per_eV_per_atom_of_its_element": {"Sr 4d": 1.22, "Ag 4d": 0.029}}, "structure": {"cell": {"a": 20.96, "b": 6.056, "c": 7.956, "beta": 107.53}, "sites": [["Sr", "4i", 0.0934, 0, 0.4306], ["Sr", "4i", 0.1507, 0, 0.9612], ["Sr", "4i", 0.2926, 0, 0.7032], ["Sr", "4i", 0.4782, 0, 0.2153], ["Mg", "4i", 0.3166, 0, 0.2765], ["Ag", "2a", 0, 0, 0]], "relaxed_in": "r²SCAN", "starting_structure": "a calculated one from the Alexandria database"}, "ground_state": {"method": "r²SCAN", "program": "our DFT code", "energy_above_hull_meV_per_atom": 61, "magnetic_order": "none"}, "notes_on_the_results": {"notes": ["Within 1.5 eV of the Fermi level the density of states, per eV and atom and averaged over about 0.1 eV, is highest (1.38) at +1.25 eV. Within 1.5 eV of the Fermi level it is lowest (0.42) at −1.30 eV."]}, "run_times": {"this_property": ["Our DFT code, r²SCAN single point with density of states, 2 runs (11 atoms, 180 k-points, 1,296-point k-mesh for the density of states): 69 to 79 s each on 16 vCPUs (AMD EPYC).", "Of these, the runs added for the analysis of the shells (methods run: r²SCAN) used 18 vCPU-minutes.", "Of these, the runs added for the analysis of the Fermi level (methods run: r²SCAN) used 21 vCPU-minutes.", "A calculation may also rest on runs that weren't added for it."]}}